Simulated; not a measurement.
{"formula": "Ba4AgInO", "space_group": "Cmcm", "property": "Bader charges", "method": {"name": "r²SCAN, with Bader's analysis of the density", "program": "our DFT code", "known_error": "In our tests on over 100 crystals, our DFT code's and VASP's mean charges of an element differed by 0.01 e in the median, and by about 0.3 e at most, in perchlorates, where our DFT code's match a calculation with all the electrons."}, "notes": ["Sites are numbered by element in the order of the structure's list, and are given only where an element's atoms differ by 0.05 e or more.", "A Bader charge is not an oxidation state: in a salt it's usually smaller, and in an alloy it also counts how the atoms share the space.", "Our own script averages the atoms' charges, and gives any maximum of the density on a bond between two like atoms of a non-metal or metalloid to those atoms."], "caution": "Some of these results are doubtful; see the notes after them.", "structure": {"cell": {"a": 7.427, "b": 18.442, "c": 7.616}, "sites": [["Ba", "4c", 0, 0.065, 0.25], ["Ba", "4c", 0, 0.4154, 0.25], ["Ba", "8d", 0.25, 0.25, 0], ["Ag", "4c", 0, 0.8794, 0.25], ["In", "4c", 0, 0.6135, 0.25], ["O", "4c", 0, 0.2732, 0.25]], "relaxed_in": "r²SCAN", "starting_structure": "a calculated one from the Alexandria database"}, "values": {"mean_charges_e": null}, "ground_state": {"method": "r²SCAN", "program": "our DFT code", "energy_above_hull_meV_per_atom": 98, "magnetic_order": "ferromagnetic", "kind_of_order_is_decided_in_this_method": false}, "notes_on_the_results": {"notes": ["A run for this analysis departs from the ground state's: a moment differs by 0.23 μB. So one of the two isn't converged, or they are in different states. For that reason its figures, which follow, don't count as the crystal's values.", "Bader charges, in e, as each element's mean: Ba +1.16, Ag −1.35, In −1.81 and O −1.49.", "Where an element's atoms differ, their charges by site are: Ba1 +1.11, Ba2 +1.23 and Ba3 +1.16.", "The atoms' regions have mean volumes, in Å³, of: Ba 32.9, Ag 49.1, In 62.2 and O 18.0.", "The remaining notes are on the crystal's structure and ground state.", "The magnetic order is undecided, since no order with opposed spins was tried. DFT often gives a metal weak moments that the real one lacks, so this one's may not be real."]}, "run_times": {"this_property": ["Our DFT code, r²SCAN single point with Bader charges, 2 runs (14 atoms, 200 k-points, spin-polarised): 4.8 to 5.0 min each on 16 vCPUs (Intel Xeon)."]}}